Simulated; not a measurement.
{"material": "amorphous Ta₀.₈Zr₀.₂O₂.₄ on Ga₂AsP", "family": "amorphous insulators on silicon, germanium and other cubic channels", "design": {"channel": "Ga2AsP", "host": "Ta", "guest": "Zr", "share": 0.2, "nitrogen": 0}, "what": "one cell of amorphous Ta₀.₈Zr₀.₂O₂.₄", "formula": "Ta24Zr6O72", "method": "Quenched from the melt with the learned potential PET-MAD, which also gave the vibrations, and relaxed with its cell in r²SCAN (our DFT code). The gap with vibrations is from one snapshot, so its difference from the gap at rest is noisy. A gap is at Γ. It passes over one filled level for every 20 anions, and up to as many empty ones that are spread over fewer than ten atoms. The optical permittivity is from r²SCAN in VASP.", "check_against_measurements": {"summary": "This method failed its check, against internal photoemission from one group on 12 channels and photoemission from seven groups on silicon. Between channels, a change in the insulator's conduction edge over the channel's valence edge was 0.68 eV off (root mean square), where 0.5 was allowed and predicting no change gives 0.70. A change of insulator was 0.69 eV off for electrons, against 0.64, and 0.87 for holes, against 0.92. Without silica, both were about twice as far off as predicting no change. Against internal photoemission, the conduction edges of insulators other than silica lay 0.5 eV too low on silicon, on average, and 0.5 eV too high on germanium. Barriers for holes were 0.7 eV too high on average, and Al₂O₃'s and HfO₂'s on silicon 0.9 to 2.3 eV too high. Nine of the alloy channels weren't compared, SiGe among them. The channel's gap, which the barrier for electrons subtracts, is unchecked, as are the density, the permittivity and the bonds.", "properties": {}}, "caveats": ["By our own rule, a cell is partly crystallised if its cations' strongest Bragg peak is over half a perfect crystal's. Glassy ones have 0.15 to 0.4 of it, and some lie between.", "The hybrid's gaps of these glasses can miss those of real films by about 2 eV either way. Silica's is 9.9 eV against a measured 8.9 (Afanas'ev and Stesmans, 2000)."], "quench_ps": 13.8, "partly_crystallised": false, "density_g_cm3": 6.922, "optical_permittivity_zz": 4.192, "gap_ev": {"r2scan": 3.984, "hse06": 5.076, "dielectric_dependent_pbe0": 5.737, "dielectric_dependent_pbe0_with_vibrations": 5.614}, "cations": {"Ta": {"anions_around": 5.875, "median_bond_angstrom": 1.981}, "Zr": {"anions_around": 6.0, "median_bond_angstrom": 2.11}}, "largest_force_left_ev_angstrom": 0.035, "structure_from_learned_potential": {"lattice_angstrom": [[11.316, 0.0, 0.0], [0.0, 11.316, 0.0], [0.0, 0.0, 11.316]], "sites_fractional": [["O", 0.2914, 0.726, 0.7104], ["Ta", 0.0612, 0.7556, 0.4147], ["Ta", 0.2807, 0.3279, 0.8371], ["O", 0.4528, 0.1242, 0.0271], ["Ta", 0.8881, 0.9797, 0.4039], ["O", 0.9776, 0.4211, 0.5809], ["O", 0.3325, 0.1647, 0.8427], ["Ta", 0.9099, 0.2511, 0.5037], ["O", 0.7997, 0.9633, 0.2368], ["O", 0.985, 0.8698, 0.2943], ["Ta", 0.233, 0.5324, 0.267], ["O", 0.142, 0.4769, 0.3857], ["O", 0.9421, 0.3547, 0.3715], ["O", 0.5103, 0.2359, 0.5486], ["O", 0.3587, 0.5727, 0.3706], ["Ta", 0.4623, 0.7047, 0.2886], ["O", 0.3064, 0.2988, 0.4608], ["O", 0.6133, 0.555, 0.8428], ["Ta", 0.767, 0.8095, 0.8373], ["O", 0.3085, 0.0627, 0.5539], ["O", 0.7481, 0.3838, 0.2579], ["Ta", 0.3671, 0.2442, 0.1423], ["O", 0.508, 0.5247, 0.5588], ["O", 0.3622, 0.1584, 0.2842], ["O", 0.2133, 0.2701, 0.6912], ["O", 0.6189, 0.0672, 0.1665], ["O", 0.9986, 0.8913, 0.5007], ["O", 0.1627, 0.0336, 0.9016], ["O", 0.5091, 0.7058, 0.6747], ["O", 0.0225, 0.769, 0.0707], ["Ta", 0.8506, 0.5894, 0.0647], ["O", 0.3633, 0.352, 0.9909], ["Zr", 0.6401, 0.1805, 0.0235], ["O", 0.7596, 0.7012, 0.6956], ["O", 0.1681, 0.5435, 0.0939], ["O", 0.5453, 0.8416, 0.2348], ["O", 0.2419, 0.1389, 0.0798], ["Zr", 0.1662, 0.3705, 0.534], ["O", 0.0328, 0.2698, 0.1198], ["Ta", 0.8968, 0.8756, 0.1285], ["O", 0.8329, 0.9382, 0.7513], ["O", 0.622, 0.3897, 0.6871], ["O", 0.7133, 0.5124, 0.0816], ["O", 0.5269, 0.0511, 0.3994], ["O", 0.4446, 0.766, 0.4388], ["Zr", 0.3636, 0.6515, 0.5548], ["Ta", 0.902, 0.0894, 0.739], ["O", 0.811, 0.8954, 0.9876], ["O", 0.5345, 0.2923, 0.1537], ["Ta", 0.3335, 0.0132, 0.9672], ["Ta", 0.8928, 0.5569, 0.6186], ["O", 0.7358, 0.9278, 0.4335], ["Ta", 0.0733, 0.1256, 0.0102], ["O", 0.9464, 0.4622, 0.1545], ["O", 0.2385, 0.8957, 0.0748], ["Ta", 0.1855, 0.7429, 0.0821], ["O", 0.7362, 0.5335, 0.5445], ["O", 0.204, 0.7349, 0.4893], ["Zr", 0.2295, 0.0789, 0.7143], ["O", 0.5904, 0.6027, 0.2864], ["O", 0.0726, 0.2212, 0.5155], ["O", 0.1298, 0.6852, 0.2632], ["O", 0.0193, 0.6404, 0.7156], ["O", 0.3331, 0.687, 0.1775], ["Zr", 0.4314, 0.7897, 0.8291], ["Ta", 0.627, 0.9723, 0.2948], ["O", 0.7222, 0.162, 0.8613], ["O", 0.9561, 0.4942, 0.9432], ["Ta", 0.6008, 0.4458, 0.2128], ["O", 0.6098, 0.8311, 0.8415], ["Ta", 0.598, 0.3718, 0.5129], ["Ta", 0.6291, 0.5841, 0.6788], ["O", 0.8236, 0.6772, 0.9251], ["Ta", 0.073, 0.4224, 0.0257], ["Ta", 0.1719, 0.6187, 0.7699], ["Ta", 0.4843, 0.4854, 0.9347], ["O", 0.8242, 0.4841, 0.7533], ["O", 0.8753, 0.083, 0.551], ["O", 0.9526, 0.136, 0.8937], ["O", 0.9552, 0.6493, 0.4794], ["Ta", 0.8891, 0.299, 0.2238], ["O", 0.8284, 0.7176, 0.1675], ["O", 0.4104, 0.6339, 0.913], ["Zr", 0.7348, 0.3363, 0.8052], ["O", 0.2845, 0.3787, 0.2083], ["O", 0.4034, 0.4275, 0.7884], ["O", 0.177, 0.4772, 0.8631], ["O", 0.8623, 0.2493, 0.6884], ["Ta", 0.3963, 0.157, 0.452], ["O", 0.535, 0.3917, 0.36], ["O", 0.4376, 0.8868, 0.9816], ["O", 0.2299, 0.5244, 0.63], ["O", 0.7406, 0.2978, 0.4868], ["O", 0.0558, 0.0538, 0.6988], ["O", 0.3367, 0.9486, 0.7967], ["O", 0.8965, 0.1475, 0.3421], ["O", 0.0011, 0.0135, 0.1044], ["O", 0.6091, 0.3463, 0.9391], ["O", 0.1875, 0.7097, 0.9167], ["O", 0.7922, 0.223, 0.105], ["O", 0.1333, 0.286, 0.9336], ["O", 0.4882, 0.5121, 0.0996]]}, "structure_after_r2scan": {"lattice_angstrom": [[11.465, -0.0, 0.118], [-0.0, 11.115, 0.03], [0.118, 0.03, 11.376]], "sites_fractional": [["O", 0.2933, 0.7273, 0.7108], ["Ta", 0.0619, 0.7548, 0.4164], ["Ta", 0.2841, 0.3308, 0.8362], ["O", 0.4504, 0.123, 0.0288], ["Ta", 0.8879, 0.9788, 0.3994], ["O", 0.9743, 0.4213, 0.5803], ["O", 0.3365, 0.1653, 0.843], ["Ta", 0.911, 0.2555, 0.5017], ["O", 0.7997, 0.9694, 0.2339], ["O", 0.9743, 0.8613, 0.2933], ["Ta", 0.2325, 0.5326, 0.2695], ["O", 0.1407, 0.4774, 0.3894], ["O", 0.9396, 0.3591, 0.3683], ["O", 0.5102, 0.2368, 0.5545], ["O", 0.3577, 0.5694, 0.3696], ["Ta", 0.4593, 0.7018, 0.2849], ["O", 0.3082, 0.3014, 0.4644], ["O", 0.6057, 0.5658, 0.8395], ["Ta", 0.7642, 0.8112, 0.8403], ["O", 0.3165, 0.0613, 0.553], ["O", 0.746, 0.3834, 0.2635], ["Ta", 0.3634, 0.2407, 0.1424], ["O", 0.5104, 0.5276, 0.5553], ["O", 0.3641, 0.1566, 0.2857], ["O", 0.2141, 0.2688, 0.6944], ["O", 0.6158, 0.0655, 0.1678], ["O", 0.0067, 0.898, 0.4934], ["O", 0.1663, 0.033, 0.8984], ["O", 0.5088, 0.7135, 0.6684], ["O", 0.0184, 0.7621, 0.0734], ["Ta", 0.8484, 0.5891, 0.0644], ["O", 0.3617, 0.3558, 0.9916], ["Zr", 0.6383, 0.1819, 0.0269], ["O", 0.7607, 0.7012, 0.6978], ["O", 0.1686, 0.5421, 0.0962], ["O", 0.5491, 0.8381, 0.2354], ["O", 0.239, 0.1392, 0.08], ["Zr", 0.1671, 0.3712, 0.537], ["O", 0.0272, 0.2681, 0.1149], ["Ta", 0.8949, 0.8753, 0.1272], ["O", 0.8421, 0.933, 0.7498], ["O", 0.6224, 0.394, 0.6873], ["O", 0.7154, 0.5051, 0.0835], ["O", 0.533, 0.0544, 0.4], ["O", 0.4381, 0.7688, 0.4329], ["Zr", 0.3639, 0.6549, 0.5535], ["Ta", 0.9163, 0.0815, 0.7283], ["O", 0.8112, 0.896, 0.9873], ["O", 0.5299, 0.2941, 0.1522], ["Ta", 0.3328, 0.013, 0.9676], ["Ta", 0.8913, 0.5593, 0.6263], ["O", 0.7383, 0.9241, 0.432], ["Ta", 0.0717, 0.1254, 0.0031], ["O", 0.9445, 0.463, 0.1532], ["O", 0.2335, 0.8971, 0.0751], ["Ta", 0.1816, 0.7413, 0.0824], ["O", 0.7399, 0.5354, 0.5495], ["O", 0.2023, 0.7319, 0.4902], ["Zr", 0.2379, 0.0769, 0.7142], ["O", 0.587, 0.5985, 0.2911], ["O", 0.0715, 0.223, 0.5143], ["O", 0.1296, 0.6863, 0.264], ["O", 0.0193, 0.6423, 0.7179], ["O", 0.3297, 0.6881, 0.1776], ["Zr", 0.4343, 0.7887, 0.8292], ["Ta", 0.6297, 0.9699, 0.2956], ["O", 0.7153, 0.1586, 0.8685], ["O", 0.9623, 0.504, 0.9439], ["Ta", 0.6007, 0.4431, 0.214], ["O", 0.6094, 0.8371, 0.8414], ["Ta", 0.5994, 0.3724, 0.5141], ["Ta", 0.6261, 0.5894, 0.6768], ["O", 0.8137, 0.6744, 0.9252], ["Ta", 0.0728, 0.4246, 0.0252], ["Ta", 0.1706, 0.6228, 0.7696], ["Ta", 0.4832, 0.4859, 0.9374], ["O", 0.8274, 0.4774, 0.76], ["O", 0.8808, 0.0808, 0.5487], ["O", 0.9567, 0.1312, 0.8861], ["O", 0.9549, 0.6516, 0.4853], ["Ta", 0.8857, 0.2995, 0.223], ["O", 0.8183, 0.7186, 0.1646], ["O", 0.4027, 0.6334, 0.9153], ["Zr", 0.7327, 0.3289, 0.8008], ["O", 0.283, 0.3774, 0.2098], ["O", 0.407, 0.4282, 0.7874], ["O", 0.1804, 0.4802, 0.8641], ["O", 0.8643, 0.2432, 0.6893], ["Ta", 0.4017, 0.1604, 0.452], ["O", 0.5366, 0.3804, 0.3619], ["O", 0.4335, 0.8835, 0.9829], ["O", 0.2295, 0.5246, 0.6316], ["O", 0.7424, 0.297, 0.4924], ["O", 0.0684, 0.0439, 0.6922], ["O", 0.343, 0.9478, 0.7977], ["O", 0.8968, 0.149, 0.3405], ["O", 0.0024, 0.011, 0.101], ["O", 0.608, 0.3512, 0.9357], ["O", 0.1823, 0.7126, 0.917], ["O", 0.7888, 0.2259, 0.1058], ["O", 0.1344, 0.2869, 0.9333], ["O", 0.4935, 0.5187, 0.1005]]}, "run_times": ["r²SCAN and HSE06 on the channel's crystal in our DFT code (8 atoms): 49 s on 16 vCPUs (AMD EPYC).", "melt, quench and vibrations of the glass with PET-MAD, 6 runs (102 atoms): 1,715 to 2,335 s each on 4 vCPUs (AMD EPYC).", "r²SCAN relaxation of the glass in our DFT code, 6 runs (102 atoms): 155 to 706 s each on 16 vCPUs (AMD EPYC, Intel Xeon).", "levels of the glass in our DFT code, once with HSE06 and twice with dielectric-dependent PBE0, 6 runs (102 atoms): 249 to 494 s each on 16 vCPUs (AMD EPYC, Intel Xeon).", "melt and quench of the insulator on the channel with PET-MAD, 10 runs (219 atoms): 497 to 1,526 s each on 16 vCPUs (AMD EPYC, Intel Xeon).", "r²SCAN relaxation of the stack in our DFT code, 10 runs (219 atoms): 157 to 422 s each on 16 vCPUs (AMD EPYC, Intel Xeon)."]}